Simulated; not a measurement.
{"formula": "Li2MnHfS4", "space_group": "P2/m", "property": "magnetocrystalline anisotropy and orbital moments", "method": {"name": "r²SCAN with spin–orbit coupling, in the projected form, by second variation", "program": "dft", "known_error": "On insulators with first-row d³ or high-spin d⁵ ions in our tests, it missed the measured anisotropy by up to 0.35 meV per magnetic atom. On eight of those in the DFT code, second variation missed by up to 0.13 meV, which was half of that crystal's measured value, and gave the wrong sign for one with a tiny anisotropy. r²SCAN has no unique form for spins that can tilt. On 60 random magnets with small cells, in the DFT code but with older PAW data and coarser k-meshes, the spin–orbit part in its multicollinear form, which we trust less, differed from the projected form's by a median of 21%, and had the other sign for 6. In the projected form, second variation came within 10% of self-consistent runs for 56 of the 58 of those that had both."}, "notes": ["With so heavy an element, second variation can be a third off a self-consistent result.", "The anisotropy is for 0 K, and includes the dipolar energy. We haven't tested the orbital moments against measurements.", "The remaining notes are on the crystal's structure and ground state.", "r²SCAN can choose the wrong magnetic order, or give one to a crystal that really has none."], "caution": "Some of these results are doubtful; see the notes after them.", "structure": {"cell": {"a": 6.358, "b": 3.672, "c": 6.421, "beta": 109.12}, "sites": [["Li", "1a", 0, 0, 0], ["Li", "1e", 0.5, 0.5, 0], ["Mn", "1f", 0, 0.5, 0.5], ["Hf", "1g", 0.5, 0, 0.5], ["S", "2m", 0.2494, 0, 0.7352], ["S", "2n", 0.2609, 0.5, 0.2573]], "relaxed_in": "r²SCAN", "starting_structure": "a calculated one from the Alexandria database"}, "values": {"anisotropy_constant_MJ_per_m3": 0.11, "anisotropy_energy_meV_per_magnetic_atom": 0.094, "easy_axis": "[1 0 0.15]", "hard_axis": "b", "direction_is_clear_of_the_known_error": false, "orbital_moments_μB": {"spins along [1 0 0.15]": {"Mn": 0.003}, "spins along [0.18 0 1]": {"Mn": 0.006}}}, "ground_state": {"method": "r²SCAN", "program": "dft", "energy_above_hull_meV_per_atom": 33, "magnetic_order": "antiferromagnetic"}, "notes_on_the_results": {"notes": ["In the calculated order, spins are opposed in all of the Mn–Mn pairs at 3.67 Å. The real crystal's pattern can be another.", "Spin–orbit coupling is added to the collinear state by second variation. In r²SCAN the spin moments within atomic spheres are Mn ±4.33 μB. Without spin–orbit coupling, and on a rough k-mesh, the gap is about 0.5 eV.", "The easiest direction comes out as [1 0 0.15]. Spins along [0.18 0 1] cost 0.094 meV per magnetic atom more, and along b, the hardest, 0.115. The barrier between the first two is K = 0.106 MJ/m³, to within about 0.001 from the k-points and their smearing. In our tests on insulators semilocal functionals have missed by as much as this K, so which direction is easiest is in some doubt.", "In meV per magnetic atom, the energy along [0.18 0 1] less that along [1 0 0.15] is made of +0.094 from spin–orbit coupling in second variation and +0.000 from the dipolar fields between the atoms (without a sample's shape). Half the change in each element's spin–orbit energy is Li +0.000, Mn +0.064, Hf +0.041, S −0.012. That splits what two elements cause together equally between them, and would add up to the first part if second order were exact.", "Orbital moments are means over a site's atoms, projected on orthogonalised (Löwdin) atomic orbitals, in second variation, and positive where parallel to the atom's spin.", "The dipolar part is summed over the spin density of the run without spin–orbit coupling. It leaves out each atom's field on itself, taking an atom to be all the points that lie nearest to it. With touching spheres as the atoms, it would be −0.001 meV per magnetic atom, in place of +0.000.", "In its projected form, r²SCAN sees the spin density only along the direction that is being tested, so a tilt of the spins away from that direction has no exchange field.", "The finest k-mesh has 480 points, with a smearing of 0.05 eV. The directions are compared by their free energies at that smearing. The PAW data and the cutoff, of 528 eV, are the defaults of the DFT code.", "The remaining notes are on the crystal's structure and ground state.", "Without a U, the gap in r²SCAN of a compound with moments on an open d shell can be several times too narrow."]}, "run_times": {"this_property": ["r²SCAN single point (16 atoms, 60 k-points, spin-polarised): 30 s on 4 vCPUs (Intel Xeon).", "NumPy and SciPy, dipolar sum over the spin density: 11 s on 4 vCPUs (Intel Xeon).", "r²SCAN single point with force-theorem magnetic anisotropy, continued from the converged state (16 atoms, 60 k-points, 480-point k-mesh for the non-self-consistent bands, spin-polarised): 4.0 min on 4 vCPUs (Intel Xeon).", "Together these used 19 vCPU-minutes."]}}